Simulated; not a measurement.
{"formula": "Nb3Al", "space_group": "Pm-3n", "property": "Bader charges", "method": {"name": "r²SCAN, with Bader's analysis of the density", "program": "our DFT code", "known_error": "In our tests on over 100 crystals, our DFT code's and VASP's mean charges of an element differed by 0.01 e in the median, and by about 0.3 e at most, in perchlorates, where our DFT code's match a calculation with all the electrons."}, "notes": ["A Bader charge is not an oxidation state: in a salt it's usually smaller, and in an alloy it also counts how the atoms share the space.", "Our own script averages the atoms' charges, and gives any maximum of the density on a bond between two like atoms of a non-metal or metalloid to those atoms.", "Electrons between the atoms, as in an electride, count as an atom's unless the density has a maximum there."], "values": {"mean_charges_e": {"Nb": 0.08, "Al": -0.24}, "mean_basin_volumes_Å3": {"Nb": 18.1, "Al": 15.5}}, "structure": {"cell": {"a": 5.184}, "sites": [["Nb", "6c", 0.25, 0, 0.5], ["Al", "2a", 0, 0, 0]], "relaxed_in": "r²SCAN", "starting_structure": "a calculated one from the Materials Project"}, "ground_state": {"method": "r²SCAN", "program": "our DFT code", "energy_above_hull_meV_per_atom": 37, "magnetic_order": "none"}, "run_times": {"this_property": ["Our DFT code, r²SCAN single point with Bader charges (8 atoms, 686 k-points): 13 s on 4 vCPUs (AMD EPYC)."]}}